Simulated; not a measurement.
{"material": "amorphous SiO₂/largely crystalline HfO₂ with an oxide layer of 75% Ta and 25% Lu", "family": "dipole layers between amorphous silica and largely crystalline hafnia", "design": {"dopant": "Lu", "codopant": "Ta", "share": 75}, "added_cations_1e14_per_cm2": {"Lu": 1.81, "Ta": 5.44}, "method": "Learned potentials made this structure. NEP89 quenched the two films, and PET-MAD relaxed them, and then, with every mass set to 25 u, melted the middle of the stack at 5000 K, held it at 3200 K for 4.5 ps, cooled it to 1400 K in 9 ps and then to 100 K, and relaxed it. r²SCAN at 500 eV (PAW, Γ point, dipole correction) then relaxed it for up to 12 steps, towards 0.12 eV/Å. Atoms tagged 0 stayed where the potentials put them, and those tagged 2 moved as one body. The undoped stacks' and crystalline oxides' values were calculated beforehand in the DFT code, with the same PAW files. A threshold shift is the vacuum step of a blank, which is the same stack with a layer of HfO₂, less this stack's.", "check_against_measurements": "This method missed its check: for six elements, differences between mean shifts were 0.32 V off, where 0.25 was allowed and predicting no change gives 0.44. That supports a large change's direction, and not its size. The other quantities are unchecked. No measured shift was compared for Lu.", "limits": "There is no silicon channel, gate metal or fixed charge, and the layer was put at the interface by hand. The potentials have no explicit long-range electrostatics. PET-MAD's energies favour large dipoles more than r²SCAN's do, so it probably exaggerates differences between layers. The slab's free faces can set its gap. The melt's height is fixed by an assumed volume for each oxide, which the added thickness mostly repeats.", "note": "This is one small glass. Its step scatters from glass to glass by 0.6 to 1.2 V, depending on the layer, so only the mean of many is a prediction. A state's shares are as the DFT code divides it among the atoms, and another division would give other shares.", "zero_of_the_shifts": "The blank only adds HfO₂ to HfO₂, which should shift nothing, yet its vacuum step lies 0.26 ± 0.05 V from that of the stack with no layer, for an unknown cause. So the zero of these shifts is unsure by about that much, and those from the blank were mostly more negative than the measured ones.", "threshold_shift_of_all_cells_V": {"mean": 0.035, "standard_error": 0.078, "cells": 127, "mean_from_the_stack_with_no_layer": 0.296}, "r2SCAN": {"vacuum_step_hafnia_less_silica_eV": -2.707, "slab_gap_eV": 3.255, "highest_filled_state_shares": {"O": 0.86, "Si": 0.03, "Hf": 0.0, "Ta": 0.0, "Lu": 0.1}, "lowest_empty_state_shares": {"O": 0.46, "Si": 0.0, "Hf": 0.52, "Ta": 0.02, "Lu": 0.0}, "threshold_shift_V": 1.739, "largest_force_left_eV_per_angstrom": 0.12, "dopants": {"Lu": {"effective_coordination_number": 4.43, "oxygen_bond_angstrom": 2.137, "share_of_its_oxygens_on_Si": 0.56, "share_of_its_oxygens_on_Hf": 0.22}, "Ta": {"effective_coordination_number": 4.54, "oxygen_bond_angstrom": 1.908, "share_of_its_oxygens_on_Si": 0.12, "share_of_its_oxygens_on_Hf": 0.8}}, "Si_O_Si_bridges": 43, "oxygens_on_one_Si": 10, "O_O_bonds": 0}, "structure_from_the_learned_potentials": {"cell_angstrom": [10.5, 10.5, 30.0], "elements": "O O O Si O O Si O O Si Si Si O O Si Si O Si O Si O Si Si Si O O Si O Si O O O Si Si O O Si O O Si O O Si O O O O O O O O O O Si O Si Si O O Si O O O O O O O O Si O O O O Hf Hf O O O O O O O O Hf Hf O O Hf O O O Hf O O O O Hf Hf O O O O Hf O Hf O O O Hf O Hf Hf O O O O O Hf Hf Hf O O O Hf Hf O O Hf O Hf O O O Hf O Hf O O O O Hf O Hf O O Ta Lu Ta O O Ta O O O O O O Ta O O O Ta O O O Ta O Lu O O", "tags": "01101111001111000100001000001101110101111011110100001100111001111000101021211221222121121211111111222211122221221211122112212211122222112112221111111111111111111111111111", "positions_angstrom": [[9.99, 1.163, 5.527], [6.804, 1.395, 10.913], [4.107, 9.13, 13.448], [6.334, 0.602, 7.317], [10.238, 8.6, 9.495], [7.542, 2.51, 13.074], [6.985, 2.864, 11.537], [10.496, 9.673, 11.938], [8.33, 4.993, 8.019], [7.31, 4.896, 9.283], [0.199, 1.974, 9.444], [4.446, 8.912, 9.952], [8.192, 9.604, 10.876], [10.289, 3.41, 9.987], [10.016, 8.405, 7.907], [2.273, 7.023, 7.137], [2.165, 5.665, 6.239], [8.083, 6.243, 11.668], [5.89, 4.426, 8.603], [10.462, 2.546, 6.316], [2.137, 4.033, 8.308], [7.879, 7.685, 6.093], [4.101, 3.57, 11.323], [8.198, 4.75, 6.402], [9.816, 9.944, 7.406], [5.176, 10.099, 6.765], [4.969, 8.501, 6.987], [7.59, 0.715, 6.298], [6.745, 1.364, 14.056], [7.151, 6.178, 10.298], [8.616, 7.689, 7.531], [4.042, 2.233, 10.375], [0.002, 4.573, 11.055], [9.8, 9.791, 10.529], [2.608, 6.528, 8.662], [7.748, 3.709, 10.363], [9.007, 10.452, 6.081], [3.178, 3.619, 12.624], [3.839, 4.805, 10.293], [6.934, 10.433, 10.296], [3.06, 0.458, 11.938], [3.49, 7.952, 6.542], [3.952, 7.71, 12.658], [9.528, 5.866, 11.054], [9.727, 0.788, 9.909], [5.243, 1.065, 13.47], [8.546, 9.016, 5.33], [7.728, 5.132, 12.892], [6.987, 0.029, 8.682], [0.841, 7.789, 7.186], [8.214, 6.169, 5.56], [1.482, 3.083, 5.955], [3.765, 7.931, 11.042], [3.852, 0.221, 13.321], [6.249, 7.796, 6.249], [5.566, 3.624, 7.204], [2.499, 5.144, 9.483], [7.994, 7.515, 12.632], [1.66, 1.475, 9.865], [2.477, 4.132, 6.723], [10.492, 2.224, 7.899], [7.648, 0.069, 14.086], [5.678, 9.559, 10.773], [3.498, 10.169, 9.503], [2.785, 6.814, 13.27], [5.664, 2.043, 7.517], [4.088, 3.887, 6.576], [4.992, 8.235, 8.575], [3.064, 0.952, 10.413], [6.736, 4.058, 6.156], [1.404, 5.238, 10.65], [9.41, 3.754, 5.972], [3.529, 0.408, 22.656], [1.885, 2.13, 15.386], [2.116, 5.665, 23.141], [7.424, 6.483, 17.886], [5.076, 9.749, 20.56], [8.737, 2.166, 24.621], [8.739, 9.162, 24.622], [5.801, 7.545, 19.147], [1.001, 0.415, 22.856], [6.252, 3.916, 22.856], [0.68, 9.166, 24.668], [2.891, 6.854, 17.666], [10.033, 0.414, 24.248], [7.851, 1.816, 18.344], [1.124, 6.345, 18.63], [2.118, 9.164, 23.142], [7.299, 2.04, 20.917], [8.738, 5.666, 24.624], [10.258, 9.946, 18.894], [1.405, 3.761, 20.434], [10.176, 4.514, 19.993], [1.657, 8.525, 16.963], [1.976, 5.605, 21.093], [9.244, 2.628, 15.554], [6.787, 0.51, 19.5], [4.162, 3.322, 17.965], [8.781, 7.409, 22.664], [3.487, 9.162, 24.614], [8.781, 0.41, 22.665], [0.679, 2.166, 24.669], [3.608, 0.666, 20.406], [4.212, 5.376, 18.217], [9.448, 6.003, 18.608], [6.253, 0.417, 22.856], [3.528, 3.912, 22.658], [1.0, 3.915, 22.853], [4.781, 7.415, 24.243], [7.722, 4.694, 15.423], [7.369, 9.166, 23.149], [2.116, 2.166, 23.141], [2.6, 0.12, 18.809], [5.927, 2.165, 24.67], [1.276, 9.289, 21.076], [3.439, 3.01, 16.191], [8.918, 4.087, 17.918], [4.78, 0.414, 24.242], [10.033, 3.914, 24.247], [9.499, 4.148, 14.164], [6.869, 7.538, 15.44], [1.002, 7.414, 22.855], [6.254, 7.416, 22.858], [4.638, 7.711, 20.758], [4.781, 3.914, 24.242], [5.928, 5.664, 24.67], [6.687, 9.768, 17.806], [9.977, 10.496, 20.85], [3.036, 7.775, 19.643], [7.368, 2.166, 23.148], [3.486, 2.163, 24.612], [3.488, 5.666, 24.613], [0.681, 5.664, 24.668], [10.033, 7.414, 24.247], [10.452, 8.828, 14.791], [1.085, 7.32, 20.443], [3.53, 7.41, 22.657], [8.072, 9.89, 20.515], [6.568, 2.056, 15.556], [8.778, 3.913, 22.665], [7.368, 5.666, 23.15], [5.927, 9.167, 24.669], [8.61, 3.136, 19.821], [6.183, 3.897, 18.016], [2.82, 0.731, 14.456], [0.439, 7.233, 15.523], [2.978, 4.985, 14.196], [6.499, 6.092, 14.216], [4.512, 7.932, 16.942], [2.406, 3.43, 18.82], [7.805, 3.142, 16.581], [9.69, 7.335, 20.057], [9.76, 7.002, 16.896], [10.182, 1.921, 20.425], [10.168, 6.021, 14.351], [5.634, 3.684, 11.81], [0.833, 1.083, 16.691], [6.16, 5.543, 19.13], [10.291, 3.799, 12.438], [7.671, 5.018, 20.127], [1.058, 3.744, 14.708], [6.32, 8.06, 17.222], [2.285, 2.023, 21.094], [2.116, 6.209, 15.943], [5.198, 5.779, 20.768], [1.173, 10.132, 17.763], [5.073, 5.203, 14.889], [8.986, 9.225, 13.302], [4.85, 1.715, 19.283], [5.391, 6.936, 12.941]]}, "structure_after_r2SCAN": {"cell_angstrom": [10.5, 10.5, 30.0], "elements": "O O O Si O O Si O O Si Si Si O O Si Si O Si O Si O Si Si Si O O Si O Si O O O Si Si O O Si O O Si O O Si O O O O O O O O O O Si O Si Si O O Si O O O O O O O O Si O O O O Hf Hf O O O O O O O O Hf Hf O O Hf O O O Hf O O O O Hf Hf O O O O Hf O Hf O O O Hf O Hf Hf O O O O O Hf Hf Hf O O O Hf Hf O O Hf O Hf O O O Hf O Hf O O O O Hf O Hf O O Ta Lu Ta O O Ta O O O O O O Ta O O O Ta O O O Ta O Lu O O", "tags": "01101111001111000100001000001101110101111011110100001100111001111000101021211221222121121211111111222211122221221211122112212211122222112112221111111111111111111111111111", "positions_angstrom": [[9.99, 1.163, 5.527], [6.808, 1.384, 10.918], [4.119, 9.064, 13.41], [6.334, 0.602, 7.317], [10.226, 8.609, 9.499], [7.508, 2.499, 13.079], [6.966, 2.855, 11.53], [10.472, 9.704, 11.932], [8.33, 4.993, 8.019], [7.31, 4.896, 9.283], [0.164, 1.977, 9.443], [4.416, 8.905, 9.932], [8.165, 9.584, 10.877], [10.258, 3.427, 9.955], [10.016, 8.405, 7.907], [2.273, 7.023, 7.137], [2.165, 5.665, 6.239], [8.076, 6.226, 11.653], [5.89, 4.426, 8.603], [10.462, 2.546, 6.316], [2.137, 4.033, 8.308], [7.879, 7.685, 6.093], [4.075, 3.517, 11.291], [8.198, 4.75, 6.402], [9.816, 9.944, 7.406], [5.176, 10.099, 6.765], [4.969, 8.501, 6.987], [7.59, 0.715, 6.298], [6.711, 1.332, 14.028], [7.155, 6.182, 10.286], [8.616, 7.689, 7.531], [4.024, 2.183, 10.345], [-0.005, 4.575, 11.027], [9.772, 9.802, 10.519], [2.608, 6.528, 8.662], [7.734, 3.712, 10.373], [9.007, 10.452, 6.081], [3.14, 3.538, 12.59], [3.829, 4.773, 10.289], [6.911, 10.426, 10.289], [3.04, 0.418, 11.929], [3.49, 7.952, 6.542], [3.942, 7.655, 12.608], [9.532, 5.874, 11.063], [9.677, 0.798, 9.905], [5.228, 1.006, 13.43], [8.546, 9.016, 5.33], [7.707, 5.087, 12.844], [6.987, 0.029, 8.682], [0.841, 7.789, 7.186], [8.214, 6.169, 5.56], [1.482, 3.083, 5.955], [3.752, 7.898, 11.005], [3.846, 0.15, 13.291], [6.249, 7.796, 6.249], [5.566, 3.624, 7.204], [2.498, 5.141, 9.474], [7.968, 7.475, 12.643], [1.608, 1.47, 9.914], [2.477, 4.132, 6.723], [10.492, 2.224, 7.899], [7.645, 0.06, 14.085], [5.628, 9.588, 10.76], [3.433, 10.136, 9.486], [2.774, 6.758, 13.227], [5.664, 2.043, 7.517], [4.088, 3.887, 6.576], [4.992, 8.235, 8.575], [3.024, 0.92, 10.403], [6.736, 4.058, 6.156], [1.401, 5.236, 10.644], [9.41, 3.754, 5.972], [3.439, 0.298, 22.593], [1.851, 2.051, 15.296], [2.027, 5.554, 23.078], [7.36, 6.402, 17.849], [5.003, 9.659, 20.531], [8.648, 2.056, 24.558], [8.649, 9.052, 24.559], [5.728, 7.458, 19.096], [0.912, 0.305, 22.793], [6.163, 3.806, 22.793], [0.59, 9.056, 24.605], [2.846, 6.746, 17.6], [9.943, 0.304, 24.185], [7.805, 1.726, 18.303], [1.067, 6.23, 18.561], [2.028, 9.054, 23.078], [7.227, 1.953, 20.873], [8.648, 5.556, 24.56], [10.247, 9.887, 18.831], [1.331, 3.646, 20.374], [10.114, 4.417, 19.926], [1.619, 8.416, 16.921], [1.884, 5.492, 21.038], [9.209, 2.547, 15.513], [6.72, 0.438, 19.435], [4.126, 3.22, 17.897], [8.691, 7.299, 22.6], [3.398, 9.052, 24.551], [8.691, 0.3, 22.602], [0.589, 2.056, 24.606], [3.536, 0.564, 20.328], [4.17, 5.273, 18.154], [9.403, 5.924, 18.535], [6.164, 0.307, 22.792], [3.438, 3.802, 22.595], [0.91, 3.804, 22.79], [4.691, 7.304, 24.18], [7.677, 4.617, 15.382], [7.279, 9.056, 23.086], [2.026, 2.056, 23.078], [2.576, 0.006, 18.71], [5.837, 2.055, 24.606], [1.226, 9.181, 21.02], [3.372, 2.954, 16.136], [8.859, 4.015, 17.877], [4.69, 0.304, 24.178], [9.943, 3.804, 24.184], [9.466, 4.077, 14.109], [6.82, 7.468, 15.404], [0.913, 7.304, 22.792], [6.164, 7.306, 22.795], [4.573, 7.623, 20.696], [4.691, 3.804, 24.179], [5.838, 5.554, 24.607], [6.613, 9.694, 17.757], [9.921, 10.407, 20.776], [2.98, 7.658, 19.578], [7.278, 2.056, 23.085], [3.396, 2.053, 24.548], [3.398, 5.556, 24.55], [0.591, 5.554, 24.604], [9.943, 7.304, 24.184], [10.441, 8.789, 14.772], [1.033, 7.212, 20.365], [3.44, 7.3, 22.593], [8.02, 9.812, 20.43], [6.497, 2.0, 15.535], [8.688, 3.803, 22.602], [7.278, 5.555, 23.087], [5.838, 9.057, 24.606], [8.539, 3.059, 19.771], [6.141, 3.796, 17.989], [2.827, 0.618, 14.461], [0.393, 7.174, 15.484], [2.931, 4.921, 14.152], [6.472, 6.032, 14.159], [4.449, 7.846, 16.892], [2.398, 3.348, 18.8], [7.768, 3.069, 16.519], [9.637, 7.234, 20.002], [9.698, 6.973, 16.851], [10.11, 1.838, 20.4], [10.099, 5.96, 14.33], [5.599, 3.642, 11.804], [0.822, 1.036, 16.629], [6.1, 5.454, 19.078], [10.27, 3.776, 12.398], [7.595, 4.921, 20.096], [1.008, 3.674, 14.659], [6.256, 7.985, 17.174], [2.21, 1.901, 21.034], [2.051, 6.107, 15.893], [5.133, 5.696, 20.715], [1.137, 10.052, 17.666], [5.03, 5.157, 14.828], [8.961, 9.2, 13.277], [4.791, 1.609, 19.223], [5.378, 6.875, 12.881]]}, "run_times": ["melt and quench of 2 cells with the learned potential PET-MAD, 64 runs (170 atoms): 3,289 to 6,056 s each on 4 vCPUs (AMD EPYC, Intel Xeon).", "r²SCAN relaxation, 127 runs (170 atoms): 133 to 1,243 s each on 16 vCPUs (AMD EPYC, Intel Xeon).", "HSE06 single point, 4 runs (170 atoms): 658 to 1,104 s each on 16 vCPUs (AMD EPYC, Intel Xeon)."]}